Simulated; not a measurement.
{"formula": "Cu2CdGeTeS3", "space_group": "Cm", "property": "point defect", "of": {"defect": "Al on Ge's site"}, "method": {"name": "HSE06 supercell at one k-point, with the atoms held where r²SCAN left them after a search in PBEsol, and corrected for its size", "program": "VASP 6.6.1, with our DFT code for the band gap and the permittivities, and pydefect 0.10.1 for the correction"}, "notes": ["Charges from +1 to −1 were calculated, in a supercell of 48 atoms whose images lie 10.4 Å apart. There, at one mean-value k-point, away from Γ, VASP relaxed eight defect structures with PBEsol, and then, with r²SCAN, the best at each charge that the defect held. A relaxation stops, often at its first step in the second functional, once it is predicted to gain under 4 meV more in the first or 8 meV in the second, and that gain is counted. One that runs out of steps may have up to 50 meV left. The size correction (after Kumagai and Oba) uses a static permittivity of 11.2 to 11.7 by axis, from our DFT code's perturbation theory with r²SCAN. That functional gives this crystal a direct gap of only 0.50 eV, so the permittivity is a rough one, from a coarse k-mesh that avoids the points of high symmetry.", "Only the nearest neighbours are listed, so longer bonds may be left out.", "A shallow level's depth isn't the hybrid's own, since the model takes its mass and permittivity from the study in r²SCAN.", "The remaining notes are on the crystal's structure and ground state.", "r²SCAN puts Cu's and Ag's filled d levels too high, so such a compound's gap is typically 0.6 to 1.1 eV too narrow, and can close."], "caution": "Some of these results are doubtful; see the notes after them.", "structure": {"cell": {"a": 8.033, "b": 7.992, "c": 6.672, "beta": 125.58}, "sites": [["Cu", "4b", 0, 0.2234, 0], ["Cd", "2a", 0.4881, 0, 0.4547], ["Ge", "2a", 0.9656, 0, 0.4669], ["Te", "2a", 0.3575, 0, 0.7596], ["S", "2a", 0.8784, 0, 0.7346], ["S", "4b", 0.3474, 0.2754, 0.2073]], "relaxed_in": "r²SCAN", "starting_structure": "a calculated one from the Open Quantum Materials Database"}, "values": {"host_band_gap_eV": 1.2, "stable_charges": [0, -1], "transition_levels": [{"charges": "0/-1", "above_valence_band_eV": 0.05, "below_conduction_band_eV": 1.15, "kind": "shallow acceptor"}]}, "ground_state": {"method": "r²SCAN", "program": "our DFT code", "energy_above_hull_meV_per_atom": 41, "magnetic_order": "none"}, "notes_on_the_results": {"notes": ["VASP then ran HSE06 on two of the defect's structures and on the perfect cell, with the atoms held. Those are the states that were stable in r²SCAN or might become so, and the hybrid hasn't tested any other charge. The valence-band top is the perfect cell's highest level, moved by r²SCAN's step from its k-point to the true top, and the gap of 1.2 eV is HSE06's by our DFT code. These values leave out spin–orbit coupling, which hardly changes the ground state's gap.", "As the Fermi level rises through the gap, the defect's charge goes from 0 to −1. (0/−1) is shallow: no deeper state of its hole was found, and a hydrogen-like model with a calculated band mass of 0.5 free-electron masses binds it by roughly 0.052 eV. No positive state was found to be stable in the gap.", "Counting from the valence-band top, the study from r²SCAN's energies, in the same gap, has (0/−1) shallow, about 0.052 eV from the valence-band top by a hydrogen-like model.", "At a charge of −1, it has 3 S at 2.25 Å and 1 Te at 2.58 Å, where Ge had 3 S at 2.28 Å and 1 Te at 2.56 Å.", "In HSE06 some of the charge is in a band at a charge of 0, so that state is left out.", "These further numbers aren't settled. A state at a charge of 0 isn't counted, since some of the charge is in a band. If it is counted, then by HSE06's own states, at 0 and −1, (0/−1) lies 0.15 eV above the valence-band top. The energy of so spread a hole depends on the cell. At its one k-point, the perfect crystal's highest filled level lies 0.17 eV below the valence-band top, and the hole gains up to 0.13 eV by exchange with itself."], "on_the_method": {"known_error": "Only two deep acceptors' levels were checked, which were 0.06 and 0.13 eV deeper than measured."}}, "run_times": {"this_property": ["Our DFT code, r²SCAN single point (8 atoms, 60 k-points): 6 s on 4 vCPUs (AMD EPYC).", "Our DFT code, HSE06 single point with band energies (8 atoms, 80 k-points, bands at 1 k-point): 44 s on 16 vCPUs (AMD EPYC).", "Our DFT code, r²SCAN single point with band energies (8 atoms, 5×5×5 k-mesh, bands at 4 k-points): 11 s on 4 vCPUs (AMD EPYC).", "Our DFT code, r²SCAN DFPT permittivity and Born charges with their ground state (8 atoms, 48 k-points): 69 s on 16 vCPUs (AMD EPYC).", "Our DFT code, r²SCAN DFPT Γ-point phonons with their ground state (8 atoms, 48 k-points): 9.9 min on 16 vCPUs (AMD EPYC).", "pydefect, finite-size charge corrections, 8 runs: 1 to 3 s each on 4 vCPUs, summing to 13 s.", "Its runs, timed or not, include those on the perfect crystal, and the semilocal search for the defect's structures."]}}